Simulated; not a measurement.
{"formula": "Sr2TaN3", "space_group": "Cmcm", "property": "effective masses", "method": {"name": "r²SCAN without spin–orbit coupling or phonons, as the bare bands' conductivity masses, averaged over each edge's carriers at 300 K", "program": "The DFT code and BoltzTraP2 26.3.1", "known_error": "In our tests against HSE06 with spin–orbit coupling, r²SCAN's mean masses were 8% off for the electrons of 12 semiconductors and 13% off for the holes of nine, which were mostly too light."}, "notes": ["A carrier's mass is the harmonic mean over directions.", "The distance to the next band is the least at one k-point, among the states within 0.1 eV of the edge.", "Coordinates of k are in the reciprocal axes of the conventional cell.", "The remaining notes are on the crystal's structure and ground state.", "The gap in r²SCAN is typically 20 to 30% too narrow, by our tests."], "caution": "The crystal's structure or ground state is in some doubt; see the notes after the results.", "values": {"electron_mass_mₑ": 0.55, "electron_masses_by_direction_mₑ": {"along c": 0.35, "along a": 0.54, "along b": 1.4}, "electron_density_of_states_mass_mₑ": 0.62, "effective_density_of_conduction_states_at_300_K_per_cm3": 1.2e+19, "conduction_bottom_at": "zone-boundary point k = (1, 0, 0)", "distance_to_the_next_conduction_band_eV": 1.1, "hole_mass_mₑ": 0.72, "hole_masses_by_direction_mₑ": {"along c": 0.36, "along b": 0.76, "along a": 12}, "hole_density_of_states_mass_mₑ": 1.5, "effective_density_of_valence_states_at_300_K_per_cm3": 4.4e+19, "valence_top_at": "zone-boundary point k = (1, 0, 0)", "distance_to_the_next_valence_band_eV": 0.37}, "structure": {"cell": {"a": 9.955, "b": 6.784, "c": 5.739}, "sites": [["Sr", "8g", 0.1672, 0.1549, 0.25], ["Ta", "4c", 0, 0.5923, 0.25], ["N", "4c", 0, 0.8689, 0.25], ["N", "8e", 0.3605, 0, 0]], "relaxed_in": "r²SCAN", "starting_structure": "a calculated one from the Alexandria database"}, "ground_state": {"method": "r²SCAN", "program": "dft", "energy_above_hull_meV_per_atom": 50, "magnetic_order": "none"}, "notes_on_the_results": {"notes": ["The remaining notes are on the crystal's structure and ground state.", "The crystal lies 50 meV per atom above another structure of this formula, a measured one (COD 1531138) in space group C2/c."]}, "run_times": {"this_property": ["r²SCAN single point with band energies (12 atoms, 48 k-points, bands at 58 k-points): 25 s on 4 vCPUs (Intel Xeon).", "r²SCAN single point with band energies, 5 runs (12 atoms, 48 k-points): from 6 s to 9 s (both of those: bands at 320 k-points) on 16 vCPUs (AMD EPYC), summing to 38 s.", "BoltzTraP2, band interpolation and Boltzmann transport (12 atoms, 3 bands, 679 irreducible k-points): 21 s on 4 vCPUs (Intel Xeon).", "Together these used 13 vCPU-minutes."]}}